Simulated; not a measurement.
{"formula": "NbRh2Pt", "space_group": "P4/mmm", "property": "relaxed structure and formation energy", "method": {"name": "r²SCAN", "program": "dft", "known_error": "On alloys and other crystals with few anions or none in our tests, it missed measured formation enthalpies by 0.05 eV per atom and volumes by 1.5% on average. Its competing phases and elements may have used one too. Put on one zero, their energies agreed within 0.13 meV per atom in nine of ten, but about one magnetic run in fifty ended in another state."}, "notes": ["A learned potential took the relaxation's first steps, and DFT finished it. No distortion of lower symmetry was looked for, except any that an order of spins or orbitals brings, so the crystal may be unstable against one.", "The values with spin–orbit coupling rest on a further run, with no atom moved. All the others leave it out.", "The hull is built from a list of measured and predicted phases of these elements, in the same method. Most of those were relaxed by a learned potential and then loosely by DFT, which in a few left the potential's cell as it was.", "In our tests the cohesive energies of 22 transition metals missed by 0.4 eV per atom on average, and a compound carries its elements' errors in proportion.", "The states at the Fermi level are averaged over about 0.1 eV.", "The formation energy is relative to bcc Nb, fcc Rh and fcc Pt.", "Our list of phases has no other structure of this formula, so none was compared."], "structure": {"cell": {"a": 3.931, "c": 3.835}, "sites": [["Nb", "1a", 0, 0, 0], ["Rh", "2e", 0, 0.5, 0.5], ["Pt", "1c", 0.5, 0.5, 0]], "relaxed_in": "r²SCAN", "before_relaxation": {"source": "a calculated one from the Open Quantum Materials Database", "space_group": "P4/mmm", "cell": {"a": 3.955, "c": 3.862}, "sites": [["Nb", "1a", 0, 0, 0], ["Rh", "2e", 0, 0.5, 0.5], ["Pt", "1c", 0.5, 0.5, 0]]}}, "values": {"formation_energy_eV_per_atom": -0.649, "energy_above_hull_meV_per_atom": 0, "cohesive_energy_eV_per_atom": 6.4, "band_gap_eV": 0.0, "states_at_fermi_level_per_eV_per_atom": 0.72, "unenhanced_sommerfeld_coefficient_mJ_per_K2_per_mol_of_atoms": 1.69, "density_g_per_cm3": 13.84, "volume_Å3_per_atom": 14.81, "magnetic_order": "none", "formation_energy_with_spin_orbit_eV_per_atom": -0.647, "band_gap_with_spin_orbit_eV": 0.0, "states_at_fermi_level_with_spin_orbit_per_eV_per_atom": 0.73, "dimensions_of_bonding": 3, "is_polar": false, "nearest_neighbours_Å": {"Nb–Rh": 2.75, "Rh–Pt": 2.75}, "neighbours": {"Nb": "8 Rh at 2.75 Å and 4 Pt at 2.78 Å [cuboctahedron]", "Rh": "4 Nb at 2.75 Å, 4 Pt at 2.75 Å and 4 Rh at 2.78 Å [cuboctahedron]", "Pt": "8 Rh at 2.75 Å and 4 Nb at 2.78 Å [cuboctahedron]"}, "shortest_distances_of_other_pairs_Å": {"Nb–Nb": 3.83, "Pt–Pt": 3.83}, "lowest_mixture_of_other_formulas": [{"formula": "NbRh3", "space_group": "P6_3/mmc", "share_of_atoms": 0.667, "formation_energy_eV_per_atom": -0.582, "structure_is_from": "the Materials Project"}, {"formula": "NbPt3", "space_group": "Pmmn", "share_of_atoms": 0.333, "formation_energy_eV_per_atom": -0.724, "structure_is_from": "the Materials Project"}], "energy_above_that_mixture_meV_per_atom": -20}, "notes_on_the_results": {"notes": ["The relaxed crystal is itself among the listed phases, one from OQMD.", "No lower state came from starting with parallel or opposed spins."]}, "run_times": {"relaxation_and_ground_state": ["The learned potential PET-MAD, first guess at the structure, which DFT may not use (4 atoms): 12 s on 4 vCPUs (AMD EPYC).", "r²SCAN single point, 11 runs: from 5 s (4 atoms, 600 k-points, light settings) to 16 s (8 atoms, 300 k-points, spin-polarised, light settings) on 4 vCPUs (AMD EPYC), summing to 1.8 min.", "r²SCAN relaxation (4 atoms, 600 k-points, 4 steps): 10 s on 4 vCPUs (AMD EPYC).", "r²SCAN relaxation (4 atoms, 3,528 k-points, 4 steps): 11 s on 16 vCPUs (AMD EPYC).", "r²SCAN single point with band energies (4 atoms, 686 k-points, bands at 333 k-points): 12 s on 4 vCPUs (AMD EPYC).", "r²SCAN single point with density of states (4 atoms, 2,304 k-points): 12 s on 4 vCPUs (AMD EPYC).", "r²SCAN+SOC single point with density of states (4 atoms, 2,304 k-points): 11 s on 16 vCPUs (AMD EPYC).", "Together these used 16 vCPU-minutes."]}}